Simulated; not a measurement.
{"film": "amorphous Al₂SiO₅", "guest": "Ge", "method": "Plane-wave PAW DFT in our DFT code, at Γ, in fixed periodic cells with one added atom of the guest. Many starts were proposed by a learned potential, and r²SCAN found every structure here, with a cutoff of 330 eV, coarse grids and a held total spin. Energies are single points at those structures, with a free spin and the program's search for lower electronic states, in r²SCAN, r²SCAN+rVV10 and PBEsol at 570 eV, and in HSE06 and DD-PBE0 at 510 eV. (The cutoffs are smooth, and the program's warnings quote their upper ends, 10% higher.) Another method may prefer another site, spin or path than r²SCAN's. DD-PBE0 is PBE0 with 1/ε∞ of exact exchange, here 0.39. A full shell with a wide gap was tested for a magnetic state only in r²SCAN. There is no spin–orbit coupling, and no thermal or zero-point term. A cell's highest filled and lowest empty Kohn–Sham levels are given where they lie at the guest, shifted for its images, which can put them outside the gap.", "cells": "The film is modelled by 6 periodic cells, with no surface, which were chosen from 8 for a low energy, a wide gap and few dangling bonds. First the learned potential PET-MAD-S 1.6 quenched them from the melt at a median rate of about 70 K/ps, with springs to keep hot anions from pairing. r²SCAN, in an earlier build of our DFT code, then aged each by keeping whichever of over 100 local disturbances lowered it, and r²SCAN+rVV10 relaxed it to zero stress. This record uses 2 of them.", "check_against_measurements": "We found no measured energy of solution or charge level to check these against. Ten ions' bonds in silica, two silicate glasses and As₂Se₃ were a mean of 3.7% from those in X-ray absorption, and mostly too long, which missed our mark of 3%. The measured ions have compensating charges nearby, which these lack, and six are in a glass of another composition.", "known_errors": "Cells scatter by a median 0.14 eV, and in 10 trials another seed's first search moved the stablest energy by a mean of 0.15 eV (each about 6% of a typical one), and at worst by 0.65 eV. In cells four times as large, 9 energies at charge +1 moved by a mean of 0.02 eV (about 1%), 16 at +2 by 0.10 eV (2%), and 10 at higher charges by 0.25 eV (5%), and at worst by 0.53 eV. About a tenth of charged sites have a potential that is centred away from the guest, and can be further off. VASP's r²SCAN, at the same structures, differed from 21 energies of solution by a mean of 0.04 eV (1.5%). A search twice as hard found a site over 0.1 eV lower for 16 of 81 charges, and ended that much higher for 3. Real films have rarer and deeper sites, and other defects, than a few small cells do, and their density may differ.", "film_alone": {"atoms_in_a_cell": {"Al": 28, "O": 70, "Si": 14}, "density_g_per_cm3": 2.85, "r²SCAN_permittivity_at_Γ_as_a_median_of_three_cells": {"static": 6.53, "optical": 2.55}, "gap_at_Γ_eV": {"r²SCAN": 4.64, "r²SCAN+rVV10": 4.55, "PBEsol": 3.92, "HSE06": 5.75, "DD-PBE0": 7.94}}, "definitions": "An energy of solution is that of moving one atom from its own crystal (diamond-type Ge, relaxed in each semilocal method on a dense mesh), or from the vacuum, to the lowest site found in a cell. Any electrons go to or from the middle of that method's gap. A real contact sets another Fermi level, and each eV higher adds the charge × 1 eV, so a negative energy needn't mean that the metal dissolves. A charge is the whole cell's, and needn't be the guest's oxidation state. Its images are corrected by Kumagai and Oba's scheme. Charges from 0 to +3 were tried. A learned potential relaxed over 100 starts in a cell, in its voids and its bonds, and at each charge r²SCAN relaxed the lowest few and some others. In cell 1 r²SCAN also started from low sites found there for W, Mn and Co. In cell 2 r²SCAN also started from low sites found there for Cu, Ni and Zn. The guest replaces no atom, so a slow reaction with the film could end lower. A charge has values only if r²SCAN leaves no loose electron, hole or spin in the film in at least half of the cells, though the film's own bonds may take up or give a pair of electrons. A level under 0 or over the gap lies in a band. Two of the film's atoms count as bonded up to 0.33 Å over their covalent radii's sum, unless both are Si, Ge, B or P and they share two or more N, O or C neighbours. A bond is listed as broken or made only if their distance also changes by over 0.5 Å, and a metal's contacts with metals, Si or Ge aren't listed.", "stablest_charge_at_mid-gap": {"r²SCAN": "+2", "r²SCAN+rVV10": "+2", "PBEsol": "+2", "HSE06": "+2", "DD-PBE0": "+2"}, "its_mean_energy_of_solution_eV": {"from_its_crystal": {"r²SCAN": 1.37, "r²SCAN+rVV10": 1.11, "PBEsol": 0.83}, "from_the_free_atom": {"r²SCAN": -2.5, "r²SCAN+rVV10": -2.95, "PBEsol": -3.32, "HSE06": -2.86, "DD-PBE0": -3.21}}, "references'_moments_μB": {"the_free_atom": 2.0}, "mean_charge_levels_over_the_valence_edge_eV": {"r²SCAN": {"+3/+2": -0.29, "+2/+1": 2.88, "+1/0": 3.29}, "r²SCAN+rVV10": {"+3/+2": -0.28, "+2/+1": 2.86, "+1/0": 3.27}, "PBEsol": {"+3/+2": -0.49, "+2/+1": 2.73, "+1/0": 2.81}, "HSE06": {"+3/+2": 0.48, "+2/+1": 3.79, "+1/0": 4.11}, "DD-PBE0": {"+3/+2": 1.72, "+2/+1": 5.05, "+1/0": 5.49}}, "methods_agree_on": {"the_stablest_charge": true, "the_sign_from_its_crystal": true, "the_sign_from_the_free_atom": true}, "by_charge": {"0": {"mean_from_its_crystal_eV": {"r²SCAN+rVV10": 2.69, "PBEsol": 2.45}, "mean_from_the_free_atom_eV": {"r²SCAN+rVV10": -1.37, "PBEsol": -1.7, "HSE06": -0.7, "DD-PBE0": -0.61}, "r²SCAN_lowest_sites": {"cell 1": {"from_its_crystal_eV": 3.24, "film's_bonds_changed": {"broken": {"Al–O": 1, "Si–O": 1}}, "neighbours_Å": "O 1.83, O 1.95, O 2.18", "guest's_Bader_charge_e": 1.38, "cell's_moment_μB": 0, "highest_filled_level": {"over_the_film's_valence_edge_eV": 1.57, "share_on_the_guest": 0.03}}, "cell 2": {"film's_bonds_changed": {"broken": {"Si–O": 1}, "made": {"Al–O": 1, "Si–O": 1}}, "neighbours_Å": "O 1.98, O 2.31, Al 2.87", "guest's_Bader_charge_e": 0.19, "cell's_moment_μB": 0, "highest_filled_level": {"over_the_film's_valence_edge_eV": 3.02, "share_on_the_guest": 0.5}, "atoms_within_3.6_Å_of_the_guest_xyz": "O 0.95 -0.20 -1.72; O -0.20 -2.22 0.63; Al 1.61 0.40 2.34; O -0.67 3.00 0.41; Si 1.03 -2.51 1.64; O 0.99 -1.33 2.80; Al -1.96 -2.57 0.96; O -3.05 1.39 0.40; Al 0.21 -0.47 -3.37; O 1.14 2.26 2.38; Al 2.53 0.33 -2.39"}}}, "+1": {"mean_from_its_crystal_eV": {"r²SCAN": 1.93, "r²SCAN+rVV10": 1.69, "PBEsol": 1.6}, "mean_from_the_free_atom_eV": {"r²SCAN": -1.95, "r²SCAN+rVV10": -2.36, "PBEsol": -2.55, "HSE06": -1.94, "DD-PBE0": -2.13}, "r²SCAN_lowest_sites": {"cell 1": {"from_its_crystal_eV": 2.04, "charge_correction_in_that_eV": 0.15, "film's_bonds_changed": {"broken": {"Al–O": 2, "Si–O": 1}, "made": {"Al–O": 2, "Si–O": 1}}, "neighbours_Å": "O 2.04, O 2.08", "guest's_Bader_charge_e": 0.75, "cell's_moment_μB": 1.0, "guest's_Hirshfeld_moment_μB": 0.6, "highest_filled_level": {"over_the_film's_valence_edge_eV": 3.06, "share_on_the_guest": 0.59}, "atoms_within_3.6_Å_of_the_guest_xyz": "O 1.77 -0.33 0.96; O -0.24 1.80 1.01; O 0.80 -2.31 -0.72; O 0.20 2.34 -1.62; O 0.30 -1.97 2.17; Al 0.67 2.98 -0.05; Al 1.95 -2.28 0.80; Al -0.95 -2.91 -0.99; Si -1.29 -2.22 1.94; O -3.21 -0.02 -0.31; Si -0.31 1.82 2.68; O -1.82 0.64 -2.66; O -2.36 -0.97 2.12; Si -0.50 1.63 -2.87; O -1.87 -1.82 -2.10; Al 3.00 1.00 1.20; Al 1.55 -0.66 2.95; O 2.37 2.41 0.31; O 0.43 0.63 3.33; O 0.42 0.31 -3.40; O -1.62 -2.99 0.58"}, "cell 2": {"from_its_crystal_eV": 1.82, "charge_correction_in_that_eV": 0.26, "film's_bonds_changed": {"broken": {"Si–O": 1}, "made": {"Al–O": 1, "Si–O": 1}}, "neighbours_Å": "O 1.88, O 2.23", "guest's_Bader_charge_e": 0.75, "cell's_moment_μB": 1.0, "guest's_Hirshfeld_moment_μB": 0.58, "highest_filled_level": {"over_the_film's_valence_edge_eV": 1.57, "share_on_the_guest": 0.58}, "lowest_empty_level": {"over_the_film's_valence_edge_eV": 3.26, "share_on_the_guest": 0.54}, "atoms_within_3.6_Å_of_the_guest_xyz": "O 0.84 -0.22 -1.66; O -0.28 -2.12 0.65; Si 0.97 -2.45 1.66; O -0.72 3.00 0.49; Al 1.65 0.45 2.64; O 0.94 -1.21 2.75; Al 0.11 -0.46 -3.34; O -3.04 1.40 0.47; Al 2.46 0.33 -2.32; Al -2.04 -2.58 1.01; O 1.07 2.21 2.46; O -3.03 0.10 -1.87"}}}, "+2": {"mean_from_its_crystal_eV": {"r²SCAN": 1.37, "r²SCAN+rVV10": 1.11, "PBEsol": 0.83}, "mean_from_the_free_atom_eV": {"r²SCAN": -2.5, "r²SCAN+rVV10": -2.95, "PBEsol": -3.32, "HSE06": -2.86, "DD-PBE0": -3.21}, "r²SCAN_lowest_sites": {"cell 1": {"from_its_crystal_eV": 1.05, "charge_correction_in_that_eV": 0.85, "film's_bonds_changed": {"broken": {"Al–O": 2}, "made": {"Al–O": 3, "Si–O": 1}}, "neighbours_Å": "O 1.94, O 1.96, O 2.18", "guest's_Bader_charge_e": 1.37, "cell's_moment_μB": 0, "highest_filled_level": {"over_the_film's_valence_edge_eV": -0.8, "share_on_the_guest": 0.4}, "atoms_within_3.6_Å_of_the_guest_xyz": "O 1.74 -0.34 0.79; O -0.29 1.62 1.06; O 0.23 1.66 -1.39; O 0.76 -2.52 -0.81; O 0.29 -2.05 1.96; Al 0.49 2.89 -0.05; Si -0.48 1.25 -2.83; Al 1.89 -2.44 0.72; O -2.28 -1.04 1.95; Si -0.35 1.62 2.76; O -1.83 0.32 -2.70; O -3.26 -0.18 -0.41; Si -1.32 -2.38 1.86; O 2.26 2.40 0.30; Al 3.00 0.96 1.16; O 0.35 0.36 3.34; O 0.43 -0.04 -3.38; Al 1.56 -0.82 2.93; Al -0.98 -3.18 -1.04; O -1.93 -2.12 -2.15; O -1.67 -3.13 0.51"}, "cell 2": {"from_its_crystal_eV": 1.69, "charge_correction_in_that_eV": 0.94, "film's_bonds_changed": {"broken": {"Al–O": 1, "Si–O": 1}, "made": {"Si–O": 1}}, "neighbours_Å": "O 1.88, O 2.10, O 2.21", "guest's_Bader_charge_e": 1.4, "cell's_moment_μB": 0, "lowest_empty_level": {"over_the_film's_valence_edge_eV": 3.37, "share_on_the_guest": 0.43}, "atoms_within_3.6_Å_of_the_guest_xyz": "O 1.00 -0.28 -1.57; O -0.23 -1.97 0.70; O 1.49 -0.46 1.56; Si 1.19 -2.09 1.53; O -2.79 1.41 0.51; O -0.56 3.08 0.62; O -2.79 0.11 -1.75; Al 0.26 -0.47 -3.29; Al -1.91 -2.62 1.05; Al 2.62 0.29 -2.26; Al 2.15 0.74 2.68"}}}, "+3": {"mean_from_its_crystal_eV": {"r²SCAN": 3.98, "r²SCAN+rVV10": 3.67, "PBEsol": 3.28}, "mean_from_the_free_atom_eV": {"r²SCAN": 0.1, "r²SCAN+rVV10": -0.39, "PBEsol": -0.87, "HSE06": -0.46, "DD-PBE0": -0.96}, "r²SCAN_lowest_sites": {"cell 1": {"from_its_crystal_eV": 3.34, "charge_correction_in_that_eV": 1.5, "film's_bonds_changed": {"broken": {"Al–O": 6, "Si–O": 1}, "made": {"Al–O": 7, "Si–O": 1}}, "neighbours_Å": "O 1.86, O 1.92, O 1.92, O 2.23", "guest's_Bader_charge_e": 1.86, "cell's_moment_μB": 1.0, "guest's_Hirshfeld_moment_μB": 0.45, "highest_filled_level": {"over_the_film's_valence_edge_eV": -0.25, "share_on_the_guest": 0.4}, "lowest_empty_level": {"over_the_film's_valence_edge_eV": 1.21, "share_on_the_guest": 0.41}, "atoms_within_3.6_Å_of_the_guest_xyz": "O 0.67 -0.91 1.48; O 0.82 -0.94 -1.46; O 0.93 1.50 0.77; O -1.06 1.68 -1.01; Al 1.84 0.51 2.04; O -0.62 -2.78 -0.01; O -1.97 1.52 1.55; Al -1.26 2.70 0.47; Al 0.46 -2.74 -1.37; O -1.40 -0.18 -2.92; Si -2.08 1.17 -2.22; Al 0.33 -2.84 1.60; Al 0.22 -0.79 -3.27; O 3.28 -0.08 0.99"}, "cell 2": {"from_its_crystal_eV": 4.62, "charge_correction_in_that_eV": 2.09, "film's_bonds_changed": {"broken": {"Al–O": 3, "Si–O": 1}, "made": {"Al–O": 3, "Si–O": 2}}, "neighbours_Å": "O 1.88, O 2.07, O 2.38", "guest's_Bader_charge_e": 1.4, "cell's_moment_μB": 1.0}}}}, "doubts": ["Some of these results are doubtful; see the notes after them."], "notes_on_the_results": {"doubts": ["At charge +3 in cell 2, in r²SCAN, r²SCAN+rVV10, PBEsol and HSE06, a hole lies in the film, or in a new bond between its anions.", "At charge +3 in cell 2, in DD-PBE0, much of the spin lies in the film, away from the guest."]}, "run_times": ["the guest's starting places, by geometry alone, 2 runs: 7 to 11 s each on 4 vCPUs (AMD EPYC 9755).", "relaxations with a learned potential, and not DFT, 16 runs (113 atoms): 6 to 23 s each on one shared H100.", "relaxations at each charge, in r²SCAN at the searches' cutoff, in our DFT code, 2 runs (113 atoms): 79 to 119 s each on one H100.", "relaxations at each charge, in r²SCAN at the searches' cutoff, in our DFT code, 8 runs (113 atoms): 161 to 1,341 s each on 4 vCPUs (AMD EPYC 9755).", "relaxations of the film with the guest taken out, in r²SCAN at the searches' cutoff, in our DFT code, 3 runs (112 atoms): 219 to 465 s each on 4 vCPUs (AMD EPYC 9755).", "single points in r²SCAN, with the search for lower states, in our DFT code, 3 runs (112 atoms): 56 to 148 s each on 8 vCPUs (AMD EPYC 9755).", "single points in r²SCAN, then r²SCAN+rVV10, then PBEsol, with the search for lower states, in our DFT code, 10 runs (112 to 113 atoms): 40 to 395 s each on 8 vCPUs (AMD EPYC, AMD EPYC 9755).", "single points in HSE06, then DD-PBE0, with the search for lower states, in our DFT code, 2 runs (112 atoms): 13 to 15 s each on one H200.", "single points in HSE06, then DD-PBE0, with the search for lower states, in our DFT code, 8 runs (113 atoms): 14 to 34 s each on one H100.", "the free atom in r²SCAN, in our DFT code (1 atoms): 193 s on 8 vCPUs (AMD EPYC).", "the free atom in r²SCAN+rVV10, in our DFT code (1 atoms): 156 s on 8 vCPUs (AMD EPYC).", "the free atom in PBEsol, in our DFT code (1 atoms): 48 s on 8 vCPUs (AMD EPYC).", "the free atom in HSE06, in our DFT code (1 atoms): 116 s on 8 vCPUs (AMD EPYC).", "the free atom in DD-PBE0, in our DFT code (1 atoms): 123 s on 8 vCPUs (AMD EPYC).", "the guest's own crystal, relaxed in r²SCAN, in our DFT code (2 atoms): 9 s on 8 vCPUs (AMD EPYC).", "the guest's own crystal, relaxed in r²SCAN+rVV10, in our DFT code (2 atoms): 16 s on 8 vCPUs (AMD EPYC).", "the guest's own crystal, relaxed in PBEsol, in our DFT code (2 atoms): 8 s on 8 vCPUs (AMD EPYC)."]}